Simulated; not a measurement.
{"formula": "Na4UO2(CO3)3", "space_group": "Cc", "property": "Bader charges", "method": {"name": "r²SCAN, with Bader's analysis of the density", "program": "our DFT code", "known_error": "In our tests on over 100 crystals, our DFT code's and VASP's mean charges of an element differed by 0.01 e in the median, and by about 0.3 e at most, in perchlorates, where our DFT code's match a calculation with all the electrons."}, "notes": ["Sites are numbered by element in the order of the structure's list, and are given only where an element's atoms differ by 0.05 e or more.", "A Bader charge is not an oxidation state: in a salt it's usually smaller, and in an alloy it also counts how the atoms share the space.", "Our own script averages the atoms' charges, and gives any maximum of the density on a bond between two like atoms of a non-metal or metalloid to those atoms.", "The values leave out spin–orbit coupling.", "The remaining notes are on the crystal's structure and ground state.", "Where empty 5f levels set the gap, that in r²SCAN can be far narrower than a hybrid functional's, and we haven't tested it against measurement.", "With spin–orbit coupling a gap in r²SCAN is usually too narrow, so it needn't be nearer the real one than the gap without."], "structure": {"cell": {"a": 9.26, "b": 16.042, "c": 6.42, "beta": 92.13}, "sites": [["Na", "4a", 0, 0.0039, 0], ["Na", "4a", 0.0886, 0.2186, 0.7919], ["Na", "4a", 0.1312, 0.4364, 0.7944], ["Na", "4a", 0.285, 0.1518, 0.2121], ["U", "4a", 0.0022, 0.3338, 0.2567], ["C", "4a", 0.2942, 0.036, 0.7953], ["C", "4a", 0.3011, 0.3729, 0.2201], ["C", "4a", 0.41, 0.3357, 0.7376], ["O", "4a", 0.0418, 0.1878, 0.2004], ["O", "4a", 0.1981, 0.4283, 0.1948], ["O", "4a", 0.2, 0.0199, 0.2931], ["O", "4a", 0.2548, 0.2973, 0.243], ["O", "4a", 0.2646, 0.1145, 0.8297], ["O", "4a", 0.3239, 0.2748, 0.7812], ["O", "4a", 0.3717, 0.4105, 0.7323], ["O", "4a", 0.4323, 0.3918, 0.2236], ["O", "4a", 0.4293, 0.0218, 0.7613], ["O", "4a", 0.4738, 0.1639, 0.473], ["O", "4a", 0.5304, 0.1679, 0.0407]], "relaxed_in": "r²SCAN", "starting_structure": "a measured one from the Crystallography Open Database"}, "values": {"mean_charges_e": {"Na": 0.9, "U": 3.02, "C": 2.36, "O": -1.25}, "charges_of_unlike_sites_e": {"O1": -1.28, "O2": -1.28, "O3": -1.33, "O4": -1.27, "O5": -1.28, "O6": -1.27, "O7": -1.34, "O8": -1.34, "O9": -1.27, "O10": -1.04, "O11": -1.03}, "mean_basin_volumes_Å3": {"Na": 8.8, "U": 14.1, "C": 3.2, "O": 16.1}}, "ground_state": {"method": "r²SCAN", "program": "our DFT code", "energy_above_hull_meV_per_atom": 0, "magnetic_order": "none"}, "run_times": {"this_property": ["Our DFT code, r²SCAN single point with Bader charges (38 atoms, 80 k-points): 39 s on 16 vCPUs (AMD EPYC)."]}}